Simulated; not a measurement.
{"compound": "Au(C12H27P)(C6H9)", "formula": "C18H36AuP", "g_per_mol": 480.4, "ligands_with_charges_guessed_from_their_bond_lengths": {"C12H27P": "CC(C)(C)P(C(C)(C)C)C(C)(C)C, bound by 1 P", "C6H9": "[C-]#CC(C)(C)C, bound by 1 C"}, "crystal": "The start is a measured structure (at 100 K, Hooper et al., 2010, doi:10.1039/b923900f; COD 7105355). As it's used here, it's in Pna2_1 and is made of molecules, with 4 C18H36AuP in a primitive cell.", "method": "Plane-wave PAW DFT in VASP 6.6.1, at 520 eV, without spin–orbit coupling. rev-vdW-DF2 relaxed the crystal, with its cell and in its starting symmetry unless a mode at Γ proved clearly unstable, and the free molecule. r²SCAN-D4, r²SCAN+rVV10 and, in all but the dearest crystals, PBE0-D4 are single points on those structures. The compound is taken to stay this crystal and to evaporate whole: melting, other crystal forms, the loss of a ligand and decomposition weren't calculated, so a value doesn't show that it can be sublimed. Each molecule is in a cube that keeps it over 9 Å from its images, with a dipole correction. The crystal's k-mesh is 2×2×2 for its energies, in a primitive cell of 11.1×12.9×13.7 Å, and repeats over at least 10.5 Å for its relaxation. PBE0's exact exchange is cut off at 7 Å in both phases. No larger or smaller molecule was tried in the vapour. Every method shares rev-vdW-DF2's harmonic vibrations. The crystal has no thermal expansion or disorder, which overstates the entropy of sublimation and the pressure. The gas is ideal, with one conformer and any mirror image. Above its melting point the real pressure is the liquid's, which is lower. The vibrations come from finite differences, of 0.007 Å in the gas and 0.007 Å in the crystal, in a cell of 224 atoms at one k-point, with Phonopy and no dipole–dipole correction. Imaginary modes count as real, and none as under 8 cm⁻¹. By our own approximation, each group that can turn has a weak further spring, so that its entropy tends to a free rotor's and doesn't grow without limit.", "known_errors": ["In a check against measurements, rev-vdW-DF2 met our marks for enthalpies and temperatures, but missed our mark for changes between like compounds. They're mostly halides, carbonyls, cyclopentadienyls and β-diketonates, with no amide or alkoxide. Some vibrations, single points and gases' shapes were redone after its first scores.", "On 69 measured crystals the enthalpy's mean error was 13% in rev-vdW-DF2, 13% in r²SCAN-D4, 19% in r²SCAN+rVV10 and 11% in PBE0-D4, with biases of +8%, +3%, +17% and +3%. Part of that is the measurements', as two of one compound differ by 13% on average, in the 39 that have several. In rev-vdW-DF2 the change between 92 like pairs was off by 14 kJ/mol (81% of its mean size), with the right sign in 40 of the 53 changes of 10 kJ/mol or more.", "On 29, the kelvins at which a measured pressure is reached were off by 8%, 12%, 8% and 12%, in that order of methods, and the pressures by a mean 1.0, 1.6, 1.0 and 1.7 powers of ten. For the 16 metal-organics, hypothetical packings included, log10 of the calculated pressure over the measured one averaged +1.2, +1.9, +0.1 and +2.4, and 9 M(acac)3's entropies of sublimation were 12 to 20% too high, which r²SCAN+rVV10's high enthalpies offset.", "Hypothetical packings were off by 24% in 25 enthalpies and 15% in 6 temperatures, in rev-vdW-DF2. The worst temperature, ZrBr4's, was off by -44%.", "A second DFT program, our DFT code, repeated 44 early crystals' static energies on the same structures. It differed by a mean 1.5% in r²SCAN+rVV10, but was always lower in rev-vdW-DF2: by 4 to 7% for compounds with carbon, and by up to 18% for halides.", "In small crystals, 680 eV (six tested) or finer grids (five) moved the static energies by 0.6% at most. Another 3 Å on the least vacuum and the mesh's least repeat (eleven) moved them by up to 0.3%, or 2% in SbI3. A larger cell for the vibrations moved six crystals' entropies by up to 1.6%, and their lowest optical modes by up to 7%, but in 39 whose first cell had forces of over 0.04 eV/Å it moved the entropy by up to 6%, and in 17 of those a low mode by 10 to 58%. ", "For a random 30 early molecules of over 35 atoms, a longer search of the gas's shapes, from another seed, gained at most 0.6 kJ/mol (0.3% of the static energy). "], "spin": {"net_unpaired_electrons": "0", "about": "No other spin of the crystal's own molecule was calculated."}, "sublimation": [{"change": "Au(C12H27P)(C6H9), crystal → Au(C12H27P)(C6H9), gas", "static_energy_kJ_per_mol": {"rev-vdW-DF2": 144.8, "r²SCAN-D4": 132.8, "r²SCAN+rVV10": 150.2, "PBE0-D4": 127.7, "range": "22.5 kJ/mol, 16% of their mean size"}, "enthalpy_at_298_K_kJ_per_mol": {"rev-vdW-DF2": 141.4, "r²SCAN-D4": 129.5, "r²SCAN+rVV10": 146.8, "PBE0-D4": 124.3, "range": "22.5 kJ/mol, 17% of their mean size"}, "entropy_at_298_K_and_1_bar_J_per_mol_K": 244, "zero_point_change_kJ_per_mol": -1.7}], "vapour_pressure_over_the_crystal": {"°C": [25, 150, 200, 250], "log10_Pa": {"r²SCAN-D4": [-5.0, 1.7, 3.4, 4.7], "r²SCAN+rVV10": [-8.0, -0.4, 1.4, 3.0], "PBE0-D4": [-4.1, 2.3, 3.9, 5.2]}, "K_at_which_it_is_133_Pa_(1_Torr)": {"rev-vdW-DF2": 476, "r²SCAN-D4": 435, "r²SCAN+rVV10": 494, "PBE0-D4": 417, "range": "77 K, 17% of their mean size"}}, "parts_of_the_first_static_energy_kJ_per_mol": {"parting_the_rigid_molecules_in_rev-vdW-DF2": 150.2, "their_relaxing_in_the_gas_in_rev-vdW-DF2": -5.5, "the_D4_term_of_r²SCAN-D4": 82.9, "the_D4_term_of_PBE0-D4": 132.8}, "in_rev-vdW-DF2": {"mean_bonds_Å": {"measured": {"Au–C": 2.003, "Au–P": 2.301}, "relaxed_crystal": {"Au–C": 1.991, "Au–P": 2.32}, "gas": {"Au–C": 1.978, "Au–P": 2.306}}, "crystal": {"density_g_per_cm3": 1.624, "short_contacts_between_molecules_Å": {"C···H": 2.69, "H···H": 2.27, "C···C": 3.61, "Au···C": 3.85}, "lowest_optical_modes_at_Γ_cm-1": "23 31 33 33 34 34 36 38 41 41 44 44", "space_group": "Pna2_1", "hall_symbol": "P 2c -2n", "cell_Å_and_degrees": [12.892, 13.694, 11.13, 90.0, 90.0, 90.0], "fractional_sites": "Au 0.0598 0.0638 0.1624; P 0.8922 0.1204 0.1322; C 0.2033 0.0105 0.1712; C 0.2887 0.9710 0.1648; C 0.3687 0.8086 0.1740; C 0.4256 0.9314 0.0196; C 0.4705 0.9569 0.2372; C 0.7053 0.0391 0.0259; C 0.7784 0.9542 0.2067; C 0.8683 0.9406 0.0125; C 0.7191 0.2027 0.2647; C 0.8651 0.1252 0.3829; C 0.8907 0.2845 0.2854; C 0.8017 0.2724 0.9804; C 0.9209 0.1509 0.8841; C 0.9935 0.2759 0.0180; C 0.3873 0.9183 0.1498; C 0.8057 0.0116 0.0919; C 0.8367 0.1850 0.2701; C 0.8986 0.2091 0.9996; H 0.3437 0.7961 0.2674; H 0.4404 0.7665 0.1578; H 0.3077 0.7804 0.1139; H 0.4984 0.8904 0.0055; H 0.3675 0.9040 0.9557; H 0.4399 0.0090 0.9998; H 0.5419 0.9127 0.2294; H 0.4431 0.9536 0.3306; H 0.4905 0.0333 0.2170; H 0.6570 0.0910 0.0763; H 0.7205 0.0689 0.9359; H 0.6592 0.9719 0.0130; H 0.7251 0.9934 0.2667; H 0.8482 0.9333 0.2577; H 0.7393 0.8861 0.1787; H 0.9391 0.9156 0.0588; H 0.8191 0.8761 0.9946; H 0.8900 0.9711 0.9250; H 0.6955 0.2420 0.3471; H 0.6741 0.1346 0.2612; H 0.6964 0.2491 0.1886; H 0.9494 0.1135 0.3881; H 0.8268 0.0540 0.3894; H 0.8415 0.1672 0.4632; H 0.8671 0.3144 0.3735; H 0.8667 0.3383 0.2178; H 0.9759 0.2773 0.2861; H 0.7313 0.2286 0.9671; H 0.8133 0.3161 0.8979; H 0.7877 0.3246 0.0538; H 0.9386 0.2038 0.8121; H 0.8552 0.1069 0.8524; H 0.9892 0.1030 0.8942; H 0.9865 0.3247 0.0956; H 0.0018 0.3217 0.9370; H 0.0649 0.2324 0.0283"}, "gas": {"Au(C12H27P)(C6H9)": {"search": "The learned potential OrbMol-v2 relaxed 40 shaken starts, with any groups turned, and no other isomer tried. DFT relaxed the shape that it has in the crystal's start, and the potential's lowest. They ended within 0.3 kJ/mol.", "ligand_atoms_at_bonding_distance": "Au has 1 C and 1 P", "dipole_D": 6.78, "symmetry_within_0.3_Å": {"symmetry_number": 3, "is_chiral": true}, "lowest_modes_cm-1": "6i 19 19 70 70 98 98 118 118 118 131 184", "structure_Å": "Au -0.198 -0.334 -0.315; P 0.715 1.206 1.139; C -0.981 -1.654 -1.563; C -1.466 -2.472 -2.336; C -0.977 -3.899 -4.280; C -2.546 -4.679 -2.470; C -3.233 -2.812 -4.015; C 2.327 1.120 3.578; C 3.204 -0.054 1.549; C 1.300 -1.024 2.758; C 2.624 3.414 0.964; C 2.436 1.849 -0.995; C 0.635 3.458 -0.555; C -0.289 3.325 2.886; C -1.215 1.020 3.187; C -1.871 2.320 1.210; C -2.047 -3.451 -3.262; C 1.929 0.319 2.329; C 1.659 2.544 0.144; C -0.684 2.033 2.155; H -0.607 -3.039 -4.856; H -1.403 -4.636 -4.981; H -0.121 -4.360 -3.764; H -2.984 -5.422 -3.157; H -1.716 -5.151 -1.925; H -3.312 -4.382 -1.738; H -3.677 -3.540 -4.713; H -2.900 -1.934 -4.587; H -4.009 -2.484 -3.307; H 2.784 2.089 3.335; H 1.477 1.298 4.251; H 3.072 0.536 4.145; H 3.827 0.815 1.301; H 2.968 -0.605 0.626; H 3.810 -0.718 2.189; H 1.025 -1.631 1.882; H 2.053 -1.582 3.341; H 0.412 -0.912 3.388; H 3.054 4.182 0.298; H 3.463 2.838 1.376; H 2.126 3.938 1.792; H 1.765 1.235 -1.616; H 3.255 1.212 -0.644; H 2.876 2.634 -1.635; H 0.103 4.119 0.141; H -0.099 2.877 -1.133; H 1.183 4.102 -1.263; H 0.553 3.183 3.578; H -1.152 3.668 3.482; H -0.033 4.138 2.193; H -2.132 1.441 3.634; H -0.511 0.830 4.006; H -1.484 0.063 2.713; H -1.658 3.085 0.457; H -2.715 2.682 1.822; H -2.192 1.405 0.688"}}}, "doubts": ["Some of these results are doubtful; see the notes after them."], "notes_on_the_results": {"doubts": ["Free Au(C12H27P)(C6H9) has 1 mode under 15 cm⁻¹ in size. Unless it's only a group's turning, such a mode swings too far in the harmonic model, and each may overstate the pressure two to four times."]}, "run_times": ["r²SCAN single point on a molecule, to choose its spin, in VASP (56 atoms): 110 s on 16 vCPUs (AMD EPYC).", "rev-vdW-DF2 relaxation of a crystal and its cell in VASP (224 atoms): 653 s on 32 vCPUs (AMD EPYC).", "rev-vdW-DF2 force constants of a crystal by finite differences in VASP, 7 runs (224 atoms): 2,123 to 2,815 s each on 32 vCPUs (AMD EPYC, Intel Xeon).", "phonons and free energies from the force constants, in Phonopy (224 atoms): 14 s on 4 vCPUs (Intel Xeon).", "single points on a crystal, up to r²SCAN+rVV10, in VASP (224 atoms): 366 s on 32 vCPUs (Intel Xeon).", "single points on a crystal, up to PBE0, in VASP (224 atoms): 5,354 s on 32 vCPUs (AMD EPYC).", "rev-vdW-DF2 single point on a molecule in its crystal's shape, in VASP (56 atoms): 180 s on 16 vCPUs (AMD EPYC).", "a search of a molecule's shapes, with the learned potential OrbMol-v2 (56 atoms): 133 s on 8 vCPUs (AMD EPYC).", "rev-vdW-DF2 relaxation of a molecule in VASP, 2 runs (56 atoms): 557 to 956 s each on 16 vCPUs (AMD EPYC).", "rev-vdW-DF2 force constants of a molecule by finite differences in VASP, 4 runs (56 atoms): 1,611 to 2,759 s each on 16 vCPUs (AMD EPYC, Intel Xeon).", "single points on a molecule, up to r²SCAN+rVV10, in VASP (56 atoms): 581 s on 16 vCPUs (Intel Xeon).", "single points on a molecule, up to PBE0, in VASP (56 atoms): 670 s on 16 vCPUs (AMD EPYC)."]}